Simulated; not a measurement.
{"formula": "Rb2KInF6", "space_group": "I4/m", "property": "point defect", "of": {"defect": "F vacancy", "site_is_one_of": [["F", "4e", 0, 0, 0.2748], ["F", "8h", 0.2148, 0.3396, 0]]}, "method": {"name": "r²SCAN supercell at one k-point, searched from several starting structures in PBEsol, corrected for its size, and set against HSE06's band edges", "program": "VASP 6.6.1, with our DFT code for the band edges and the permittivity, and pydefect 0.10.1 for the correction", "known_error": "Seven anion vacancies' levels were 0.6 eV from measured ones on average; formation energies were 0.5 eV off for Schottky and Frenkel pairs, nearly all in halides, and a like calculation of neutral oxygen vacancies was 0.8 eV off."}, "notes": ["Charges from +1 to −1 were calculated, in a supercell of 60 atoms whose images lie 11.1 Å apart. There, at one mean-value k-point, away from Γ, VASP relaxed five defect structures with PBEsol, and then, with r²SCAN, the best at each charge that the defect held. A relaxation stops, often at its first step in the second functional, once it is predicted to gain under 4 meV more in the first or 8 meV in the second, and that gain is counted. One that runs out of steps may have up to 50 meV left. The size correction (after Kumagai and Oba) uses a static permittivity of 5.7 to 8.7 by axis.", "The remaining notes are on the crystal's structure and ground state.", "The gap of a halide in r²SCAN is typically 25 to 35% too narrow, by our tests."], "caution": "Some of these results are doubtful; see the notes after them.", "structure": {"cell": {"a": 6.35, "c": 9.264}, "sites": [["Rb", "4d", 0, 0.5, 0.25], ["K", "2a", 0, 0, 0], ["In", "2b", 0, 0, 0.5], ["F", "4e", 0, 0, 0.2748], ["F", "8h", 0.2148, 0.3396, 0]], "relaxed_in": "r²SCAN", "starting_structure": "a measured one from the Crystallography Open Database"}, "values": {"stable_charges": null, "transition_levels": null, "formation_energy_with_fermi_level_at_valence_band_top_eV": null, "formation_energy_with_fermi_level_in_mid_gap_eV": null}, "ground_state": {"method": "r²SCAN", "program": "our DFT code", "energy_above_hull_meV_per_atom": 0, "magnetic_order": "none"}, "notes_on_the_results": {"notes": ["The band edges are HSE06's, by our DFT code, 7.6 eV apart. Aligned by the mean electrostatic potential, HSE06's valence-band top lies 0.97 eV below r²SCAN's, and its conduction-band bottom 0.29 eV above r²SCAN's, whose gap is 6.36 eV with the supercell's settings. Unless it is said below, a deep level stays put while those edges move, so its depth changes by that edge's shift.", "The defect's levels aren't settled, since at a charge of +1 and −1 the whole cell rearranged. Started from the same rearrangement, the perfect supercell gains nothing that matters in PBEsol, so the rearrangement is the defect's own, and reaches too far for this cell.", "These further numbers aren't settled. States at a charge of +1 and −1 aren't counted, since the whole cell rearranged. If they are counted, then by r²SCAN's own states, at +1 and −1, (+1/−1) lies 1.64 eV below the conduction-band bottom. The formation energy in mid-gap is then −0.90 eV, under the conditions of growth that favour the defect most.", "Another form of this crystal is 2 meV per atom lower, so this one may be unstable to a distortion that this supercell can't hold."]}, "run_times": {"this_property": ["Our DFT code, r²SCAN single point (10 atoms, 4×4×4 k-mesh): 6 s on 4 vCPUs (AMD EPYC).", "Our DFT code, HSE06 single point with band energies (10 atoms, 3×3×3 k-mesh, bands at 2 k-points): 20 s on 16 vCPUs (AMD EPYC).", "Our DFT code, r²SCAN single point with band energies (10 atoms, 5×5×5 k-mesh, bands at 4 k-points): 12 s on 4 vCPUs (AMD EPYC).", "Our DFT code, r²SCAN DFPT Γ-point phonons, permittivity and Born charges with their ground state (10 atoms, 4×4×4 k-mesh, further k-points of its own for the field's response): 21 s on 16 vCPUs (AMD EPYC).", "pydefect, finite-size charge corrections, 7 runs: 2 to 3 s each on 4 vCPUs, summing to 16 s.", "Its runs, timed or not, include those on the perfect crystal, and any on an element, but not those behind its hull of competing phases."]}}